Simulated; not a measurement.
{"formula": "HgP2", "space_group": "Pna2_1", "property": "band gap's change with temperature", "method": {"name": "the non-adiabatic theory of Allen, Heine and Cardona, with r²SCAN's electrons and harmonic phonons from displaced atoms in a supercell, and a learned potential's thermal expansion", "program": "VASP 6.6.1, with our DFT code for the Born charges, the electronic permittivity and the expansion's effect on the gap; UPET 0.3.1 for the learned potentials; phonopy 4.13.0 to test the phonons; and our own scripts for the force constants, the longest polar waves, Fröhlich's estimate and the expansion", "known_error": "In our tests on tetrahedral group IV, III–V and II–VI semiconductors, 12 slopes near 300 K were typically 12% off measurement, mostly too gentle, and 15 zero-point shifts 40% off (most against the values in Miglio et al., arXiv:2011.12765), mostly too large in size, but other crystals may err far more: in LiH the method missed nearly all of the gap's measured fall from 0 to 300 K."}, "notes": ["Each shift, and each change of the cell, is from the static crystal, whose atoms are at rest. A band edge's shift is positive upward in energy. The edges' wave vectors are the ground state's, and a real or warm crystal may order its valleys otherwise. Excitons, spin–orbit coupling and the phonons' anharmonicity are left out.", "The thermal expansion is by the quasi-harmonic approximation to first order, in the learned potential PET-OMAD, on a structure that the potential relaxed and DFT didn't. Its strains are put on the cell that is given, and DFT gives their effect on the gap.", "Such potentials' expansions are typically 10 to 20% off measurement, and sometimes far more, and they often err on which axis expands more.", "The phonons were calculated in one supercell, of 48 atoms and with one wave vector for its electrons, and interpolated to a mesh of 8×16×14, with a correction for longer polar waves.", "The interpolation has the atoms' dipoles but not their quadrupoles, which overstates the piezoelectric coupling to sound, and can steepen the gap's fall by a few hundredths of a meV/K.", "With Hg, spin–orbit coupling can change an edge and its shift.", "The real gap of some compounds of Hg widens with warming. If this is such a crystal, even the slope's sign may be wrong. After our tests, and with our DFT code, this method gave PbTe +0.03 meV/K in all and −0.08 at a fixed lattice, against a measured +0.3 to +0.5 (quoted in arXiv:1809.02643).", "Fröhlich's binding, αħω, is what the field of the polar phonons alone would give a carrier at its band edge, and is only for comparison. Its mass is the square of the mean of √m over directions and over the edge's bands, a polar phonon's energy from the edge.", "A band edge's k is in the reciprocal vectors of the cell that is given.", "The gap at 300 K is the ground state's gap without spin–orbit coupling plus the shift, so it has that gap's error.", "The remaining notes are on the crystal's structure and ground state.", "The gap in r²SCAN is typically 20 to 30% too narrow, by our tests."], "caution": "Some of these results are doubtful; see the notes after them.", "values": {"slope_at_300_K_meV_per_K": -0.69, "zero_point_shift_meV": -104, "shift_at_300_K_meV": -251, "change_from_0_to_300_K_meV": -147, "band_gap_at_300_K_in_r²SCAN_eV": 1.2, "by_vibrations_at_a_fixed_lattice": {"slope_at_300_K_meV_per_K": -0.43, "zero_point_shift_meV": -71, "shift_at_300_K_meV": -163}, "by_thermal_expansion": {"slope_at_300_K_meV_per_K": -0.26, "zero_point_shift_meV": -33, "shift_at_300_K_meV": -89}, "valence_edge_at_a_fixed_lattice": {"at": "Γ", "slope_at_300_K_meV_per_K": 0.18, "zero_point_shift_meV": 30, "shift_at_300_K_meV": 68}, "conduction_edge_at_a_fixed_lattice": {"at": "a point near k = (0.5, 0.5, 0.47)", "slope_at_300_K_meV_per_K": -0.25, "zero_point_shift_meV": -42, "shift_at_300_K_meV": -95}, "frohlich_coupling": {"hole": 0.53, "electron": 0.29}, "frohlich_binding_meV": {"hole": 8, "electron": 4}, "frohlich_mass_m_e": {"hole": 0.67, "electron": 0.19}, "mean_electronic_permittivity": 11.7, "mean_static_permittivity": 15.5, "mean_polar_phonon_meV": 16, "mean_phonon_meV": 28, "rms_displacement_along_one_axis_pm": {"P": {"0 K": 4.9, "300 K": 9.2}, "Hg": {"0 K": 4.1, "300 K": 13.0}}, "volume_change_in_a_learned_potential_percent": {"0 K": 0.63, "300 K": 1.43}, "axes_change_at_300_K_in_a_learned_potential_percent": {"a": -0.11, "b": 0.11, "c": 1.43}}, "structure": {"cell": {"a": 9.863, "b": 5.447, "c": 5.154}, "sites": [["Hg", "4a", 0.1582, 0.1092, 0], ["P", "4a", 0.0082, 0.7289, 0.1547], ["P", "4a", 0.1195, 0.437, 0.3492]], "relaxed_in": "r²SCAN", "starting_structure": "a calculated one from the Open Quantum Materials Database"}, "ground_state": {"method": "r²SCAN", "program": "our DFT code", "energy_above_hull_meV_per_atom": 0, "band_gap_eV": 1.45, "band_gap_with_spin_orbit_eV": 1.47, "magnetic_order": "none"}, "notes_on_the_results": {"notes": ["A second learned potential, PET-MAD, gives its own expansion, likewise of a structure that it relaxed, which moves the gap by −25 meV at 0 K and −68 meV at 300 K, with a slope of −0.190 meV/K.", "Halving that mesh moves the shifts at 0 and 300 K by 7 and 4 meV, and the slope by 0.01 meV/K.", "Another valley lies close to the conduction edge, and may shift differently.", "The conduction edge's shift was taken 0.05 Å⁻¹ from it, at the nearest point that the sums' meshes hold, which makes it less sure.", "In VASP's runs for the vibrations, the gap between the wave vectors of the ground state's edges is 1.46 eV before any shift."]}, "run_times": {"this_property": ["Our DFT code, r²SCAN single point, 8 runs (12 atoms): from 14 s (72 k-points) to 23 s (144 k-points) on 4 vCPUs (AMD EPYC), summing to 2.5 min.", "Our DFT code, r²SCAN DFPT permittivity and Born charges with their ground state (12 atoms, 72 k-points, 196-point k-mesh for the density and further k-points of its own for the field's response): 58 s on 16 vCPUs (AMD EPYC).", "The learned potential PET-OMAD, relaxation, and quasi-harmonic phonons in supercells (12-atom unit cell): 62 s on 4 vCPUs (Intel Xeon).", "Our DFT code, r²SCAN single point with band energies, 13 runs (12 atoms, 36 k-points): from 6 s (bands at 1 k-point) to 12 s (bands at 25 k-points) on 4 vCPUs (AMD EPYC), summing to 2.2 min.", "The learned potential PET-MAD, relaxation, and quasi-harmonic phonons in supercells (12-atom unit cell): 83 s on 4 vCPUs (Intel Xeon)."]}}